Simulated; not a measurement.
{"formula": "Cd2SnSiAs4", "space_group": "I-4", "property": "point defect", "of": {"defect": "Al on Sn's site"}, "method": {"name": "HSE06 supercell at one k-point, with the atoms held where r²SCAN+rVV10 left them after a search in PBEsol, and corrected for its size", "program": "VASP 6.6.1, with our DFT code for the band gap and the permittivities, and pydefect 0.10.1 for the correction", "known_error": "Only two deep acceptors' levels were checked, which were 0.06 and 0.13 eV deeper than measured."}, "notes": ["Charges from +1 to −1 were calculated, in a supercell of 48 atoms whose images lie 11.1 Å apart. There, at one mean-value k-point, away from Γ, VASP relaxed seven defect structures with PBEsol, and then, with r²SCAN+rVV10, the best at each charge that the defect held. A relaxation stops, often at its first step in the second functional, once it is predicted to gain under 4 meV more in the first or 8 meV in the second, and that gain is counted. One that runs out of steps may have up to 50 meV left. The size correction (after Kumagai and Oba) uses a static permittivity of 15.1 to 15.3 by axis.", "Only the nearest neighbours are listed, so longer bonds may be left out.", "A shallow level's depth isn't the hybrid's own, since the model takes its mass and permittivity from the study in r²SCAN."], "caution": "Some of these results are doubtful; see the notes after them.", "structure": {"cell": {"a": 6, "c": 11.447}, "sites": [["Cd", "2a", 0, 0, 0], ["Cd", "2c", 0, 0.5, 0.25], ["Sn", "2b", 0, 0, 0.5], ["Si", "2d", 0, 0.5, 0.75], ["As", "8g", 0.2279, 0.2697, 0.6333]], "relaxed_in": "r²SCAN+rVV10", "starting_structure": "a calculated one, made by putting other elements into a structure from the Materials Project or the Crystallography Open Database and relaxing it with the learned potential PET-OMat"}, "values": {"host_band_gap_eV": 0.91, "stable_charges": [0, -1], "transition_levels": [{"charges": "0/-1", "above_valence_band_eV": 0.02, "below_conduction_band_eV": 0.9, "kind": "shallow acceptor"}]}, "ground_state": {"method": "r²SCAN+rVV10", "program": "our DFT code", "energy_above_hull_meV_per_atom": 2, "magnetic_order": "none"}, "notes_on_the_results": {"notes": ["VASP then ran HSE06 on two of the defect's structures and on the perfect cell, with the atoms held. Those are the states that were stable in r²SCAN or might become so, and the hybrid hasn't tested any other charge. The valence-band top is the perfect cell's highest level, moved by r²SCAN's step from its k-point to the true top, and the gap of 0.9 eV is HSE06's by our DFT code. These values leave out spin–orbit coupling, which narrows the ground state's gap by 0.07 eV.", "As the Fermi level rises through the gap, the defect's charge goes from 0 to −1. (0/−1) is shallow: no deeper state of its hole was found, and a hydrogen-like model with a calculated band mass of 0.28 free-electron masses binds it by roughly 0.017 eV. No positive state was found to be stable in the gap.", "Counting from the valence-band top, the study from r²SCAN+rVV10's energies, in the same gap, has (0/−1) shallow, about 0.017 eV from the valence-band top by a hydrogen-like model.", "At a charge of −1, it has 4 As at 2.46 Å, where Sn had 4 As at 2.61 Å.", "In HSE06 some of the charge is in a band at a charge of 0, so that state is left out.", "These further numbers aren't settled. A state at a charge of 0 isn't counted, since some of the charge is in a band. If it is counted, then by HSE06's own states, at 0 and −1, (0/−1) lies 0.01 eV above the valence-band top. The energy of so spread a hole depends on the cell. At its one k-point, the perfect crystal's highest filled level lies 0.26 eV below the valence-band top, and the hole gains up to 0.11 eV by exchange with itself.", "The remaining notes are on the crystal's structure and ground state.", "At its size, the gap in r²SCAN+rVV10 is typically 20 to 40% too narrow, by our tests, and can be under half the real one."]}, "run_times": {"this_property": ["Our DFT code, r²SCAN single point, 2 runs (8 atoms): 10 s (4×4×4 k-mesh) and 17 s (200 k-points) on 4 vCPUs (AMD EPYC).", "Our DFT code, r²SCAN single point with band energies, 3 runs (8 atoms, 5×5×5 k-mesh): from 9 s (bands at 4 k-points) to 34 s (bands at 97 k-points) on 4 vCPUs (AMD EPYC), summing to 54 s.", "Our DFT code, HSE06 single point with band energies (8 atoms, 75 k-points, bands at 3 k-points): 76 s on 16 vCPUs (AMD EPYC).", "Our DFT code, r²SCAN DFPT Γ-point phonons, permittivity and Born charges with their ground state (8 atoms, 200 k-points, further k-points of its own for the field's response): 2.5 min on 16 vCPUs (AMD EPYC).", "pydefect, finite-size charge corrections, 7 runs: 2 to 3 s each on 4 vCPUs, summing to 17 s.", "Its runs, timed or not, include those on the perfect crystal, and the semilocal search for the defect's structures."]}}